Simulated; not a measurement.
{"formula": "NdRh3B", "space_group": "Pm-3m", "property": "magnetic moments under pressure", "method": {"name": "r²SCAN, from cells of slightly less and more volume with the shape and atoms relaxed, at 0 K", "program": "our DFT code", "known_error": "In our tests of r²SCAN on three strongly magnetic metals, the net moment's fall with pressure was within 12% of the measured one in two of them, but three times too small in YFe₂, and in 29 crystals whose d ln m/d ln V was 1 or more, another meta-GGA found no magnetic order in half, and typically differed by a factor of two in the rest; none of those tests used our PAW files with 4f in the core."}, "notes": ["The remaining notes are on the crystal's structure and ground state.", "Nd is calculated as trivalent, with its 4f electrons held in the core, so their moment and levels are left out. Its PAW file is pslibrary's, regenerated with an added f projector that was set by agreement with VASP."], "caution": "The crystal's structure or ground state is in some doubt; see the notes after the results.", "structure": {"cell": {"a": 4.23}, "sites": [["Nd", "1a", 0, 0, 0], ["Rh", "3c", 0, 0.5, 0.5], ["B", "1b", 0.5, 0.5, 0.5]], "relaxed_in": "r²SCAN", "starting_structure": "a measured one from the Crystallography Open Database"}, "values": {"log_moment_slope_with_log_volume": 4.71, "hydrostatic_bulk_modulus_GPa": 185}, "ground_state": {"method": "r²SCAN", "program": "our DFT code", "energy_above_hull_meV_per_atom": 0, "magnetic_order_without_4f_moments": "ferromagnetic", "kind_of_order_is_decided_in_this_method": false}, "notes_on_the_results": {"notes": ["With 2% less and more volume (steps of 0.02 in ln V), and the shape and atoms relaxed, in the same magnetic order, the pressure changes by +3.86 and −3.53 GPa, which is a bulk modulus of 185 GPa.", "The integral of the spin density's size, which is 0.18 μB per atom, changes by −10.01% when squeezed and by +8.81% when stretched, so d ln m/d ln V is 4.71. The net moment changes by −0.056 and +0.047 μB per formula unit.", "The remaining notes are on the crystal's structure and ground state.", "The magnetic order is undecided, since the lowest states are too close to rank with confidence. DFT often gives a metal weak moments, outside its 4f shells, that the real one lacks, so this one's may not be real."]}, "run_times": {"this_property": ["Our DFT code, r²SCAN relaxation in a fixed cell, 3 runs (5 atoms, 1,372 k-points, spin-polarised, 1 step): 6 to 8 s each on 16 vCPUs (AMD EPYC), summing to 21 s."]}}